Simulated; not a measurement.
{"formula": "Bi2TeSeBr2", "space_group": "P3m1", "property": "Bader charges", "method": {"name": "r²SCAN+rVV10, with Bader's analysis of the density", "program": "our DFT code", "known_error": "In our tests on over 100 crystals, our DFT code's and VASP's mean charges of an element differed by 0.01 e in the median, and by about 0.3 e at most, in perchlorates, where our DFT code's match a calculation with all the electrons."}, "notes": ["Sites are numbered by element in the order of the structure's list, and are given only where an element's atoms differ by 0.05 e or more.", "A Bader charge is not an oxidation state: in a salt it's usually smaller, and in an alloy it also counts how the atoms share the space.", "Our own script averages the atoms' charges, and gives any maximum of the density on a bond between two like atoms of a non-metal or metalloid to those atoms.", "The values leave out spin–orbit coupling.", "The remaining notes are on the crystal's structure and ground state.", "The ground state's two gaps alone don't show whether spin–orbit coupling has inverted the bands.", "Without spin–orbit coupling, the gap in r²SCAN+rVV10 of a compound of Pb, Bi or Po can be far wider than the real one, as it is in PbTe and Bi₂Te₃.", "With spin–orbit coupling a gap in r²SCAN+rVV10 is usually too narrow, unless the bands are inverted, so it needn't be nearer the real one than the gap without."], "structure": {"cell": {"a": 4.204, "c": 13.073}, "sites": [["Bi", "1a", 0, 0, 0], ["Bi", "1b", "1/3", "2/3", 0.4808], ["Te", "1a", 0, 0, 0.6167], ["Se", "1b", "1/3", "2/3", 0.1145], ["Br", "1c", "2/3", "1/3", 0.3358], ["Br", "1c", "2/3", "1/3", 0.8541]], "relaxed_in": "r²SCAN+rVV10", "starting_structure": "a calculated one from the Open Quantum Materials Database"}, "values": {"mean_charges_e": {"Bi": 1.11, "Te": -0.41, "Se": -0.65, "Br": -0.58}, "charges_of_unlike_sites_e": {"Bi1": 1.23, "Bi2": 0.99}, "mean_basin_volumes_Å3": {"Bi": 24.8, "Te": 41.4, "Se": 35.1, "Br": 36.9}}, "ground_state": {"method": "r²SCAN+rVV10", "program": "our DFT code", "energy_above_hull_meV_per_atom": 9, "magnetic_order": "none"}, "run_times": {"this_property": ["Our DFT code, r²SCAN+rVV10 single point with Bader charges (6 atoms, 225 k-points): 32 s on 4 vCPUs (Intel Xeon)."]}}